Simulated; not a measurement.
{"fragment": "SiH2I", "formula": "SiH2I", "covered_by": "O*, 15 in the cell, or 12.1 a nm²", "face": "tetragonal MoSi₂(112)", "about": "Part of a network of reactions for the thermal atomic layer deposition of MoSi2 on itself. The slab was cut from the crystal at rev-vdW-DF2's lattice (a = 3.215, c = 7.867 Å), and is 8.3 Å thick, with its lowest 57% of atoms held and Si outermost. In rev-vdW-DF2 it had the lowest surface energy of 19 endings of 9 low-index faces that aren't polar, each in its smallest cell, at chemical potentials midway between those of the film's equilibria with its two neighbouring solids. In rev-vdW-DF2's tests of this slab with Cl, CO and an adatom, a finer k-mesh than the energies' moved an energy of adsorption by up to 0.02 eV (1.8%), a wider cell (where the site was the same) by 0.03 eV (2.3%), and more held layers by 0.09 eV (7.4%), where the percentages are of those energies' mean size. Its outer atoms shift off their symmetric places, in patterns that lie within 0.02 eV a cell of one another. The film is taken to be this form of the crystal, though it may grow in another, or be amorphous.", "method": "Plane-wave PAW DFT in our DFT code. rev-vdW-DF2 made the structures and vibrations, from starts that learned potentials proposed, and r²SCAN+rVV10, optB88-vdW and RPBE are single points on those structures. optB88-vdW is close kin to rev-vdW-DF2, so their agreement shows little. RPBE has no dispersion, so it binds large fragments too weakly, to the slab and to each other. A star marks what is adsorbed. Energies are electronic, with no zero-point energy unless they say so. PET-MAD ran with D3 dispersion. The slab is Mo24Si60, with its lowest 48 atoms held, in a cell of 1.24 nm² by 25 Å, with a dipole correction. Its k-mesh is 2×2 shifted for structures and 3×3 for energies, which are extrapolated from a Gaussian smearing of 0.2 eV. Each energy had a search for lower electronic states. rev-vdW-DF2's also tested for a magnet, and the other methods have spin only where it found one. In a bond or a structure the slab's atoms are marked (s) and the layer's (l), and z is from the slab's highest atom under the layer alone. Atoms count as bonded within 1.22 times the sum of their covalent radii plus 0.1 Å, and hollows of different stacking aren't told apart. Wavenumbers are with the slab held still, so by the reduced mass the stretch of a bond to one of its atoms is too low, by up to about half where that atom is much the lighter. The layer is held still too, so the stretch of a heavy atom's bond to one of its light atoms can be several times too low. The layer's copies are spectators, and whatever the equation names is added to them. Every structure has that same count, which stay whole on the slab but are arranged anew, and its energy is taken against the layer alone, as its own search arranged it, which needn't be the lowest way. What is added can squeeze the spectators into the rest of a small cell, which can cost more than on a wide face at this coverage. Only a metal atom that is added, bare or in a complex, may bond to spectators, and not if one of its ligands is their like. Any other bond to one counts as another species, and so as another step. Whether such a layer would form, or last at a process's temperature, isn't tested here.", "the_layer_alone_in_rev-vdW-DF2": {"copies_by_their_bonds": {"O to 2 Si": 9, "O to 1 Mo and 2 Si": 6}, "it_rebuilds_the_face": "It moves atoms of the slab by up to about 1.5 Å."}, "known_errors": ["Against 9 binding energies of H, O and small molecules on Ru, Rh and Ir, derived from measurements, the mean absolute error was 0.33 eV (29% of the mean size) in rev-vdW-DF2, 0.49 (43%) in r²SCAN+rVV10, 0.33 (29%) in optB88-vdW and 0.29 (25%) in RPBE. In rev-vdW-DF2, all of them were too strong. RPBE's error is mostly that of NH₃ and two alkanes, which it binds too weakly or not at all. In rev-vdW-DF2, 7 differences between them of over 0.2 eV (0.61 on average) were 25% off, and 100% had the right sign. So rev-vdW-DF2 missed our pass mark (0.2 eV and 25%, with differences under 50% off and 85% right in sign). Trends between faces are barely tested. No measured case had a halogen, a precursor or a large ligand, or was on Mo or a compound.", "That check is of clean faces. Among spectators only two values were checked, water's binding among O on Ru and CO's barrier to burning among O on Rh (with 0.44 of a layer, against the measured 0.5), and the mean absolute error was 0.18 eV (20% of the mean size) in rev-vdW-DF2, 0.33 (37%) in r²SCAN+rVV10, 0.18 (21%) in optB88-vdW and 0.27 (30%) in RPBE. These are too few for a pass.", "A lower arrangement may exist. A fragment that is no step's reactant has seldom had such a start.", "Of 161 random states and tops on covered faces, a search twice as long from another seed found one lower by over 0.1 eV for 29 (18%), by 1.12 eV at most, and only a higher one for 25. It found one for 1 of the 2 that had none.", "In 14 random cases with no spin in the narrower cells, VASP's r²SCAN+rVV10 gave the saddles' heights over their two ends within 0.008 eV of this program's on average (1.0% of their mean size), and 0.04 eV at worst."], "search": "The learned potential PET-MAD relaxed 68 starts, and then 32 changes to the lowest. Some were set aside, as it bonded to a spectator (14 starts); one of the slab's atoms left its site (8 starts); it broke up (3 starts). Another learned potential relaxed the lowest again. DFT relaxed 5 of the proposed structures.", "reaction": "SiH4(g) + HI(g) → SiH2I* + 1.5 H2(g)", "its_energy_eV": {"covered": {"rev-vdW-DF2": -1.19, "r²SCAN+rVV10": -1.19, "optB88-vdW": -1.34, "RPBE": -0.35, "range": "0.99 eV, 97% of their mean size (0.15 eV without RPBE)", "signs": "agree"}, "clean": {"rev-vdW-DF2": -1.71, "r²SCAN+rVV10": -1.82, "optB88-vdW": -1.77, "RPBE": -1.13}}, "rise_from_the_clean_face_eV": {"rev-vdW-DF2": 0.52, "r²SCAN+rVV10": 0.63, "optB88-vdW": 0.44, "RPBE": 0.78, "range": "0.34 eV, 57% of their mean size (0.19 eV without RPBE)", "signs": "agree"}, "in_rev-vdW-DF2": {"bonded": "Si to 1 Si; I to 1 Si", "bonded_on_the_clean_face": "Si to 1 Si", "bonds_to_the_slab_Å": {"Si1–Si(s)": [2.4], "I4–Si(s)": [2.84]}, "own_bonds_Å": {"Si1–H2": 1.49, "Si1–H3": 1.49, "Si1–I4": 2.55}, "bader_charge_e": -0.03, "bader_charges_e": {"Si1": 1.59, "H2": -0.62, "H3": -0.61, "I4": -0.39}, "work_function_eV": {"the_layer_alone": 5.82, "with_it": 5.48}, "wavenumbers_cm-1": "28 62 83 135 267 304 453 560 666 904 2151 2189", "to_the_nearest_spectators_Å": ["Si1–O(l) 2.98", "Si1–O(l) 3.24", "Si1–O(l) 3.27"], "structure_Å": "Si1 0.00 0.00 2.20; H2 0.94 0.51 3.24; H3 -1.40 0.15 2.67; I4 0.43 -2.51 2.37; Si(s) 0.84 0.52 0.01; Si(s) -0.05 -2.89 -0.40; O(l) 2.36 0.94 0.63; O(l) -2.70 -0.25 0.41; O(l) 0.06 2.01 -0.38"}, "notes_on_the_results": {"doubts": ["SiH2I*, with the layer, moves an atom of the slab by about 1.45 Å, so it doesn't simply lie on the face as that was cut."]}, "run_times": ["a search for a fragment's layers with the learned potential PET-MAD (105 atoms): 2,355 s on 16 vCPUs (AMD EPYC).", "anneals by molecular dynamics, and relaxations with a learned potential, and not DFT (99 atoms): 109 s on one shared H100.", "relaxations with a learned potential, and not DFT, 2 runs (99 to 103 atoms): 1 to 2 s each on one shared H100.", "rev-vdW-DF2 relaxation of a slab in our DFT code, 10 runs (99 to 103 atoms): 56 to 318 s each on 16 vCPUs (AMD EPYC, Intel Xeon).", "rev-vdW-DF2 single point on a slab in our DFT code, with a search for lower electronic states, 3 runs (99 to 103 atoms): 24 to 210 s each on 16 vCPUs (AMD EPYC).", "a search for a fragment's poses with the learned potential PET-MAD (88 atoms): 178 s on 16 vCPUs (AMD EPYC).", "a search for a fragment's poses among spectators with the learned potential PET-MAD (103 atoms): 439 s on 16 vCPUs (AMD EPYC).", "r²SCAN+rVV10 single point on a slab in our DFT code, with a search for lower electronic states, 2 runs (99 to 103 atoms): 122 to 321 s each on 16 vCPUs (AMD EPYC, Intel Xeon).", "optB88-vdW single point on a slab in our DFT code, with a search for lower electronic states, 2 runs (99 to 103 atoms): 39 to 139 s each on 16 vCPUs (AMD EPYC, Intel Xeon).", "RPBE single point on a slab in our DFT code, with a search for lower electronic states, 2 runs (99 to 103 atoms): 28 to 107 s each on 16 vCPUs (AMD EPYC, Intel Xeon).", "rev-vdW-DF2 force constants of an adsorbate by finite differences in our DFT code (103 atoms): 740 s on 16 vCPUs (Intel Xeon)."]}